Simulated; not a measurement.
{"formula": "IrTe5", "space_group": "C2/m", "property": "Bader charges", "method": {"name": "r²SCAN+rVV10, with Bader's analysis of the density", "program": "our DFT code", "known_error": "In our tests on over 100 crystals, our DFT code's and VASP's mean charges of an element differed by 0.01 e in the median, and by about 0.3 e at most, in perchlorates, where our DFT code's match a calculation with all the electrons."}, "notes": ["Sites are numbered by element in the order of the structure's list, and are given only where an element's atoms differ by 0.05 e or more.", "A Bader charge is not an oxidation state: in a salt it's usually smaller, and in an alloy it also counts how the atoms share the space.", "Our own script averages the atoms' charges, and gives any maximum of the density on a bond between two like atoms of a non-metal or metalloid to those atoms.", "Electrons between the atoms, as in an electride, count as an atom's unless the density has a maximum there.", "The values leave out spin–orbit coupling."], "values": {"mean_charges_e": {"Ir": -0.37, "Te": 0.07}, "charges_of_unlike_sites_e": {"Te1": -0.02, "Te2": 0.15, "Te3": 0.05}, "mean_basin_volumes_Å3": {"Ir": 20.7, "Te": 29.7}}, "structure": {"cell": {"a": 12.631, "b": 4.062, "c": 7.696, "beta": 121.03}, "sites": [["Ir", "2a", 0, 0, 0], ["Te", "2d", 0, 0.5, 0.5], ["Te", "4i", 0.1546, 0, 0.8617], ["Te", "4i", 0.3758, 0, 0.7474]], "relaxed_in": "r²SCAN+rVV10", "starting_structure": "a calculated one from the Alexandria database"}, "ground_state": {"method": "r²SCAN+rVV10", "program": "our DFT code", "energy_above_hull_meV_per_atom": 65, "magnetic_order": "none"}, "run_times": {"this_property": ["Our DFT code, r²SCAN+rVV10 single point with Bader charges (6 atoms, 576 k-points): 17 s on 16 vCPUs (AMD EPYC)."]}}